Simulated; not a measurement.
{"formula": "Ca3Cu7Si4", "space_group": "C2/m", "property": "optical response and colour of a metal", "method": {"name": "r²SCAN", "program": "dft", "known_error": "In our tests on 21 metals, its reflectance near 633 nm missed the measured one by 4 percentage points in the median, but by 19 to 28 in copper, TiN and AuAl₂, and in an earlier test by 38 in VN."}, "notes": ["The spectrum is that of independent particles, without local fields or spin–orbit coupling. The free electrons' damping isn't calculated, but taken as 0.1 eV. The transitions between bands are smeared by 0.1 eV, and their lifetimes, which would smooth peaks and dips, are left out.", "A reflectance is a flat surface's at normal incidence, and the colour is that of its mirror reflection in daylight. They and ε are means over polarisations. The film is free-standing and has that mean ε, and the sunlight is AM1.5G. The sphere is far smaller than the wavelength, and a value for a range is a mean over photon energy.", "r²SCAN puts the filled d bands of Cu too high, so any transitions from them begin too low, in a true metal by some tenths of an eV.", "The lowest plasmon is taken as the first energy at which ε₁ rises through zero with an ε₂ under 2, or under 5 if that zero is sharp. The strongest peak of energy loss can lie far higher. Over 8 eV ε₁ often grazes zero, so the plasmon can be many eV wide, and another zero could have counted. Its energy hasn't been tested against measurement."], "structure": {"cell": {"a": 15.093, "b": 4.026, "c": 9.621, "beta": 128.04}, "sites": [["Ca", "2a", 0, 0, 0], ["Ca", "4i", 0.3064, 0, 0.3056], ["Cu", "2c", 0, 0, 0.5], ["Cu", "4i", 0.1228, 0, 0.8496], ["Cu", "4i", 0.3056, 0, 0.6093], ["Cu", "4i", 0.4981, 0, 0.2753], ["Si", "4i", 0.1043, 0, 0.3919], ["Si", "4i", 0.3214, 0, 0.9868]], "relaxed_in": "r²SCAN", "starting_structure": "a calculated one from the Alexandria database"}, "values": {"unscreened_plasma_energy_of_free_electrons_eV": 3.86, "least_unscreened_plasma_energy_over_polarisations_eV": 2.64, "polarisation_of_plasmon_and_onset": "in the direction in which the crystal conducts best", "lowest_plasmon_eV": 14.43, "interband_onset_eV": null, "reflectance_percent": {"450 nm": 50, "550 nm": 53, "633 nm": 52, "650 nm": 52}, "permittivity_at_633_nm": {"ε1": 0.58, "ε2": 19}, "interband_ε2": {"0.5 eV": 50, "0.75 eV": 24, "1 eV": 21, "1.25 eV": 20, "1.5 eV": 18, "2 eV": 18, "3 eV": 11, "5 eV": 6.3}, "colour_CIELAB": {"L*": 78, "a*": -2, "b*": 3, "C*": 3}, "sunlight_absorbed_by_an_opaque_piece_percent": 45, "daylight_through_a_10_nm_film_percent": 26, "width_of_hyperbolic_range_eV": 0.0, "absorption_of_a_small_sphere_in_water_um2_per_um3": {"400 to 700 nm": 18, "700 to 1350 nm": 6.7}, "mean_interband_ε2_from_800_to_2500_nm": 24}, "ground_state": {"method": "r²SCAN", "program": "dft", "energy_above_hull_meV_per_atom": 49, "magnetic_order": "none"}, "notes_on_the_results": {"notes": ["The free electrons' plasma energy is 3.86 eV (5.1 along b, 3.4 at 55° from a and 2.6 at 17° from c). The plasmon is given for light polarised in the direction in which the crystal conducts best. That polarisation's ε₁ first rises through zero at 1.50 eV, but with an ε₂ of 13 that is too damped to count as a plasmon. The lowest zero that is sharp, or has little loss, is the plasmon at 14.43 eV.", "For light polarised in the direction in which the crystal conducts best, the ε₂ of the transitions between bands is already over 1 at 0.3 eV, the lowest energy that is looked at, so no onset is given. A clear window, in which it stays under 1 just above the plasmon, is looked for only where the plasmon lies under 5 eV.", "At 633 nm, by axis, ε is −4.6 + 22i nearly perpendicular to the bc plane, 3.0 + 17i along b and 3.3 + 17i at 8° from c. Depending on the polarisation, the reflectance runs from 48 to 59%, a contrast of 11 points.", "The absorption of a small sphere of it in water has no strong, clear peak between 0.5 and 5 eV, but rises to 72 μm² per μm³ by 5 eV. The sphere's plasmon needs ε₁ near −3.5 and a small ε₂.", "From 2.55 eV to 4.46 eV, ε₁ is negative for one polarisation and positive for another, and that is the widest of several such stretches. But to count as hyperbolic it has to be larger in size than ε₂ in both, and no such range is 0.05 eV wide. Within that stretch it comes nearest at 3.72 eV, where ε is −2.3 + 8.0i at 8° from a and 1.4 + 9.5i nearly perpendicular to the ab plane."]}, "run_times": {"this_property": ["r²SCAN single point with independent-particle optics (14 atoms, 288 k-points, 176 bands, k·p interpolation between the k-points): 82 s on 16 vCPUs (AMD EPYC)."]}}